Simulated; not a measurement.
{"formula": "Pb6Se5", "space_group": "C2/m", "property": "plasma frequency and Fermi velocity", "method": {"name": "r²SCAN+rVV10", "program": "The DFT code and BoltzTraP2 26.3.1", "known_error": "In our tests on 28 metals, its plasma frequencies missed the measured ones by 13% in the median and were mostly too high, most of all in the magnets Fe and FeSn, at 1.7 and 2.6 times the measured."}, "notes": ["BoltzTraP2 interpolated the bands from 4069 irreducible k-points. The sums over the Fermi surface are at 300 K, without spin–orbit coupling. The plasma frequency is Drude's, unscreened. All electrons are taken to have one mean free path λ, which isn't calculated. Correlations that make electrons heavier are left out."], "caution": "Some of these results are doubtful; see the notes after them.", "structure": {"cell": {"a": 7.348, "b": 12.75, "c": 7.431, "beta": 109.3}, "sites": [["Pb", "4i", 0.2624, 0, 0.7514], ["Pb", "8j", 0.2341, 0.3424, 0.736], ["Se", "2a", 0, 0, 0], ["Se", "4g", 0, 0.3239, 0], ["Se", "4h", 0, 0.1653, 0.5]], "relaxed_in": "r²SCAN+rVV10", "starting_structure": "a calculated one from the Alexandria database"}, "values": {"plasma_frequency_eV": 1.21, "rms_fermi_velocity_1e5_m_per_s": 4.65, "resistivity_times_mean_free_path_1e-16_ohm_m2": 166, "lowest_plasma_frequency_eV": 1.16, "highest_plasma_frequency_eV": 1.28, "resistivity_times_mean_free_path_along_best_axis_1e-16_ohm_m2": 155, "resistivity_times_mean_free_path_along_worst_axis_1e-16_ohm_m2": 173}, "ground_state": {"method": "r²SCAN+rVV10", "program": "dft", "energy_above_hull_meV_per_atom": 110, "magnetic_order": "none"}, "notes_on_the_results": {"notes": ["The plasma frequency is 1.28 eV at 6° from a, 1.19 at 6° from the normal to the ab plane and 1.16 along b, with a root mean square of 1.21.", "The resistivity times λ is 155 × 10⁻¹⁶ Ω m² normal to the bc plane, 172 along b and 173 along c, with a harmonic mean of 166.", "In this method it has few carriers, whose number rests on a slight overlap of the bands, so these figures are only rough.", "The remaining notes are on the crystal's structure and ground state.", "Spin–orbit coupling takes the ground state's density of states at the Fermi level from 0.08 to 0.15 per eV per atom."]}, "run_times": {"this_property": ["r²SCAN+rVV10 single point with band energies, 10 runs (11 atoms, 135 k-points): from 14 s (bands at 77 k-points) to 90 s (bands at 2,034 k-points) on 16 vCPUs (AMD EPYC), summing to 6.5 min.", "BoltzTraP2, band interpolation and Boltzmann transport, 4 runs (11 atoms, 3 bands): from 2 s (77 irreducible k-points) to 11 s (1,459 irreducible k-points) on 4 vCPUs (Intel Xeon), summing to 18 s.", "BoltzTraP2, band interpolation and Boltzmann transport (11 atoms, 3 bands, 4,069 irreducible k-points): 46 s on 32 vCPUs (Intel Xeon).", "Together these used 2.2 vCPU-hours."]}}